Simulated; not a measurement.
{"formula": "La5AuZn4", "space_group": "P4/mmm", "property": "electric field gradients and quadrupole couplings", "method": {"name": "r²SCAN", "program": "dft", "known_error": "These runs use the DFT code's usual PAW data, as the ground state did."}, "notes": ["The gradients are for atoms at rest. Vzz is the tensor's principal value of largest size. A coupling is the size of eQVzz/h, for the isotope's tabulated quadrupole moment Q (Stone, IAEA, INDC(NDS)-0833, 2021). A site's number counts its element's sites in the structure's order.", "Spin–orbit coupling is left out, which can move the gradients at and beside Au. In our tests it moved some heavy elements' by next to nothing, and Bi's in Bi₂Se₃ by over half.", "The gradients are those of the magnetic state, whose order, uneven filling of the orbitals or slight distortion can give a site a gradient or an asymmetry that the structure's symmetry forbids. Where it makes a site's atoms differ, the largest is given. An NQR line leaves out the hyperfine field of that order, which would split it."], "caution": "The crystal's structure or ground state is in some doubt; see the notes after the results.", "structure": {"cell": {"a": 3.769, "c": 18.661}, "sites": [["La", "1a", 0, 0, 0], ["La", "2g", 0, 0, 0.2004], ["La", "2g", 0, 0, 0.3996], ["Au", "1d", 0.5, 0.5, 0.5], ["Zn", "2h", 0.5, 0.5, 0.1005], ["Zn", "2h", 0.5, 0.5, 0.2971]], "relaxed_in": "r²SCAN", "starting_structure": "a calculated one from the Alexandria database"}, "values": {"sites": {"La1": {"Vzz_1e21_V_per_m2": 0.87, "asymmetry": 0.0, "isotope": "139La", "quadrupole_coupling_size_MHz": 4.35, "highest_NQR_line_MHz": 0.932}, "La2": {"Vzz_1e21_V_per_m2": 2.92, "asymmetry": 0.0, "isotope": "139La", "quadrupole_coupling_size_MHz": 14.5, "highest_NQR_line_MHz": 3.12}, "La3": {"Vzz_1e21_V_per_m2": 0.4, "asymmetry": 0.0, "isotope": "139La", "quadrupole_coupling_size_MHz": 1.99, "highest_NQR_line_MHz": 0.427}, "Au": {"Vzz_1e21_V_per_m2": -5.94, "asymmetry": 0.0, "Vzz_axis": "along c", "isotope": "197Au", "quadrupole_coupling_size_MHz": 78.5, "highest_NQR_line_MHz": 39.3}, "Zn1": {"Vzz_1e21_V_per_m2": 0.06, "asymmetry": 0.0, "isotope": "67Zn", "quadrupole_coupling_size_MHz": 0.164, "highest_NQR_line_MHz": 0.049}, "Zn2": {"Vzz_1e21_V_per_m2": 1.03, "asymmetry": 0.0, "isotope": "67Zn", "quadrupole_coupling_size_MHz": 3.02, "highest_NQR_line_MHz": 0.907}}}, "ground_state": {"method": "r²SCAN", "program": "dft", "energy_above_hull_meV_per_atom": 7, "magnetic_order": "ferrimagnetic", "kind_of_order_is_decided_in_this_method": false}, "notes_on_the_results": {"notes": ["By Löwdin's projections in the DFT code, Au's d orbitals hold 9.60 electrons, and dxy + dx²−y² − (dxz + dyz)/2 − dz² is +0.01, with z along the axis of Vzz. These counts move charge from anions to cations, so they compare only between sites with like neighbours, and to about 0.03 electron. A positive imbalance makes Vzz more positive, but uneven p orbitals, which aren't counted, often outweigh it.", "The gradient at Au is less sure than the known error says. Those of linear gold(I) were 11 to 38% too small, and those of square-planar gold(III) up to 1.9 mm/s off, most of all where the measured one is near zero.", "At La1, La2, La3, Zn1 and Zn2, a coarser mesh of k-points may change the gradient by up to a quarter, or by 0.04 × 10²¹ V/m² where it is small.", "The remaining notes are on the crystal's structure and ground state.", "The magnetic order is undecided, since a rougher run with opposed spins, which are slight within the atomic spheres, ended near or below parallel spins and wasn't followed up. DFT often gives a metal weak moments that the real one lacks, so this one's may not be real."]}, "run_times": {"this_property": ["r²SCAN single point with electric field gradients, 3 runs (10 atoms, 1,452 k-points, spin-polarised): 2.2 to 6.5 min each on 16 vCPUs (Intel Xeon), summing to 11 min.", "r²SCAN search for the lowest filling of the orbitals with electric field gradients (10 atoms, 1,452 k-points, spin-polarised): 3.6 min on 16 vCPUs (Intel Xeon).", "r²SCAN single point with electric field gradients on a coarser k-mesh as a check, 3 runs (10 atoms, 864 k-points, spin-polarised): 4.3 to 6.9 min each on 4 vCPUs (Intel Xeon), summing to 17 min.", "r²SCAN search for the lowest filling of the orbitals with electric field gradients on a coarser k-mesh as a check (10 atoms, 864 k-points, spin-polarised): 6.1 min on 4 vCPUs (Intel Xeon).", "r²SCAN single point (10 atoms, 507 k-points, spin-polarised): 34 s on 16 vCPUs (AMD EPYC).", "Together these used 5.6 vCPU-hours."]}}